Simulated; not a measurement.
{"formula": "LuTaO4", "space_group": "P2/c", "property": "surface energy and band edges", "of": {"face": "(1 0 -1)", "termination": "O, with LuTaO2 at 0.37 Å beneath it as cut"}, "method": {"name": "r²SCAN on a slab, with HSE06 for the band edges that are marked so", "program": "dft", "known_error": "In our tests on ten faces, ionisation energies were on average 0.4 eV off in HSE06 and 0.8 in r²SCAN, and up to 1.1 and 1.7 too low (MgO), and seven faces' affinities 0.3 and 0.4 eV off on average, and up to 0.9 and 1.2; the surface energy is untested."}, "notes": ["The band edges are the crystal's own, and leave out the face's states in the gap.", "The cut breaks 10.7 Lu–O (2.26 to 2.31 Å) and 5.4 Ta–O (1.98 Å) bonds per nm², for the two new faces together.", "The slab is bare and stoichiometric. A learned potential (PET-OMat) chose its cut and starting positions, from which r²SCAN relaxed it, with its middle held. A reconstruction may have been missed.", "The remaining notes are on the crystal's structure and ground state.", "In a wide-gap oxide of Ti, V, Nb, Ta, Mo or W, the gap in r²SCAN is typically 0 to 15% below the measured edge of absorption, by our tests.", "With spin–orbit coupling a gap in r²SCAN is usually too narrow, so it needn't be nearer the real one than the gap without."], "structure": {"cell": {"a": 5.054, "b": 5.428, "c": 5.232, "beta": 96.04}, "sites": [["Lu", "2e", 0, 0.2309, 0.25], ["Ta", "2f", 0.5, 0.6967, 0.25], ["O", "4g", 0.2476, 0.0833, 0.595], ["O", "4g", 0.267, 0.4326, -0.0008]], "relaxed_in": "r²SCAN", "starting_structure": "a calculated one from the Materials Project", "slab": {"atoms": 60, "thickness_A": 19.1, "surface_cell": {"a": 5.43, "b": 6.88, "gamma": 90.0}}}, "values": {"surface_energy_J_per_m2": 1.41, "ionisation_energy_eV": 7.48, "electron_affinity_eV": 2.84, "ionisation_energy_hse06_eV": 8.26, "electron_affinity_hse06_eV": 2.48, "gap_at_face_eV": 3.91, "filled_surface_states_above_valence_top_eV": 0.72, "tensile_surface_stress_averaged_over_directions_N_per_m": 2.4, "outer_atoms_move_out_from_slab_middle_A": {"O": 0.23}}, "ground_state": {"method": "r²SCAN", "program": "dft", "energy_above_hull_meV_per_atom": 0, "magnetic_order": "none"}, "notes_on_the_results": {"notes": ["The values leave out spin–orbit coupling, which takes the crystal's gap from 4.64 to 4.53 eV, and can move both band edges."]}, "run_times": {"this_property": ["The learned potential PET-OMat, screening and relaxations of candidate slabs, 3 runs (at most 128 atoms): from 54 s (1 face) to 5.0 min (12 faces) on 16 vCPUs, summing to 7.5 min.", "r²SCAN relaxation in a fixed cell, 6 runs (cell with vacuum): from 33 s (36 atoms, 16 k-points, 4 steps) to 3.4 min (48 atoms, 9 k-points, 10 steps) on 16 vCPUs (AMD EPYC), summing to 12 min.", "r²SCAN single point, 8 runs: from 5 s (12 atoms, 80 k-points) to 30 s (36 atoms, 16 k-points, cell with vacuum) on 4 vCPUs (AMD EPYC), summing to 1.9 min.", "r²SCAN single point, 4 runs (cell with vacuum): from 16 s (48 atoms, 9 k-points) to 47 s (60 atoms, 12 k-points) on 16 vCPUs, summing to 2.1 min.", "r²SCAN single point with band energies, 3 runs (cell with vacuum): from 30 s (36 atoms, 16 k-points, bands at 38 k-points) to 3.5 min (72 atoms, 9 k-points, bands at 20 k-points) on 16 vCPUs (AMD EPYC), summing to 6.4 min.", "r²SCAN single point with band energies, 2 runs (12 atoms, bands at 1 k-point): 4 s (40 k-points) and 4 s (54 k-points) on 4 vCPUs (AMD EPYC).", "HSE06 single point with band energies (12 atoms, 40 k-points, bands at 5 k-points): 42 s on 16 vCPUs (Intel Xeon).", "HSE06 single point, 3 runs (cell with vacuum): from 2.4 min (24 atoms, 9 k-points) to 8.1 min (48 atoms, 4 k-points) on 16 vCPUs (AMD EPYC), summing to 14 min.", "Together these used 11 vCPU-hours.", "These runs were for 3 cuts of its faces together."]}}